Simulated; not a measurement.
{"formula": "La2Pd4AgZn3", "space_group": "P-4m2", "property": "relaxed structure and formation energy", "method": {"name": "r²SCAN", "program": "dft", "known_error": "On alloys and other crystals with few anions or none in our tests, it missed measured formation enthalpies by 0.05 eV per atom and volumes by 1.5% on average. Its competing phases and elements may have used any of our builds. Put on one zero, their energies agreed within 0.13 meV per atom in nine of ten, but about one magnetic run in fifty ended in another state."}, "notes": ["A learned potential took the relaxation's first steps, and DFT finished it. No distortion of lower symmetry was looked for, except any that an order of spins or orbitals brings, so the crystal may be unstable against one.", "The hull is built from a list of measured and predicted phases of these elements, in the same method. Most of those were relaxed by a learned potential and then loosely by DFT, which in a few left the potential's cell as it was.", "In our tests the cohesive energies of 22 transition metals missed by 0.4 eV per atom on average, and a compound carries its elements' errors in proportion.", "The states at the Fermi level are averaged over about 0.1 eV.", "A label such as Pd1 counts that element's sites, in the structure's order.", "The formation energy is relative to double hcp La, fcc Pd (ferromagnetic in r²SCAN, unlike the real metal; the moments lower that metal by about 10 meV per Pd atom), fcc Ag and hcp Zn.", "Our list of phases has no other structure of this formula, so none was compared."], "structure": {"cell": {"a": 4.18, "c": 11.215}, "sites": [["La", "2g", 0, 0.5, 0.2466], ["Pd", "1a", 0, 0, 0], ["Pd", "1b", 0.5, 0.5, 0], ["Pd", "2g", 0, 0.5, 0.6522], ["Ag", "1c", 0.5, 0.5, 0.5], ["Zn", "1d", 0, 0, 0.5], ["Zn", "2g", 0, 0.5, 0.8752]], "relaxed_in": "r²SCAN", "before_relaxation": {"source": "a calculated one from the Alexandria database", "space_group": "P-4m2", "cell": {"a": 4.193, "c": 11.403}, "sites": [["La", "2g", 0, 0.5, 0.2449], ["Pd", "1a", 0, 0, 0], ["Pd", "1b", 0.5, 0.5, 0], ["Pd", "2g", 0, 0.5, 0.6537], ["Ag", "1c", 0.5, 0.5, 0.5], ["Zn", "1d", 0, 0, 0.5], ["Zn", "2g", 0, 0.5, 0.8739]]}}, "values": {"formation_energy_eV_per_atom": -0.619, "energy_above_hull_meV_per_atom": 49, "cohesive_energy_eV_per_atom": 3.77, "band_gap_eV": 0.0, "states_at_fermi_level_per_eV_per_atom": 0.45, "unenhanced_sommerfeld_coefficient_mJ_per_K2_per_mol_of_atoms": 1.07, "density_g_per_cm3": 8.54, "volume_Å3_per_atom": 19.6, "magnetic_order": "none", "dimensions_of_bonding": 3, "is_polar": false, "nearest_neighbours_Å": {"Pd–Zn": 2.5, "Pd–Ag": 2.7, "La–Pd": 3.17}, "neighbours": {"La": "8 Pd (4 at 3.17 and 4 at 3.47 Å), 6 Zn (4 at 3.26 and 2 at 3.53 Å) and 2 Ag at 3.53 Å", "Pd1 and Pd2": "4 Zn at 2.52 Å, 4 Pd at 2.96 Å and 4 La at 3.47 Å [distorted cuboctahedron]", "Pd3": "3 Zn (1 at 2.50 and 2 at 2.70 Å), 2 Ag at 2.70 Å and 4 La at 3.17 Å", "Ag": "4 Pd at 2.70 Å, 4 Zn at 2.96 Å and 4 La at 3.53 Å [distorted cuboctahedron]", "Zn1": "4 Pd at 2.70 Å, 4 Ag at 2.96 Å and 4 La at 3.53 Å [distorted cuboctahedron]", "Zn2": "5 Pd (1 at 2.50 and 4 at 2.52 Å) and 4 La at 3.26 Å"}, "lowest_mixture_of_other_formulas": [{"formula": "LaPd2Zn3", "space_group": "P6/mmm", "share_of_atoms": 0.33, "formation_energy_eV_per_atom": -0.64, "structure_is_by_analogy": true}, {"formula": "La6Pd13Zn4", "space_group": "Im-3m", "share_of_atoms": 0.288, "formation_energy_eV_per_atom": -0.825, "structure_is_from": "the Materials Project"}, {"formula": "LaPd3Zn2", "space_group": "P6/mmm", "share_of_atoms": 0.254, "formation_energy_eV_per_atom": -0.733, "structure_is_by_analogy": true}, {"formula": "La14Ag51", "space_group": "P-6", "share_of_atoms": 0.128, "formation_energy_eV_per_atom": -0.253, "structure_is_from": "the Materials Project"}], "energy_above_that_mixture_meV_per_atom": 49}, "notes_on_the_results": {"notes": ["No lower state came from starting with parallel or opposed spins."]}, "run_times": {"relaxation_and_ground_state": ["The learned potential PET-MAD, first guess at the structure, which DFT may not use (10 atoms): 15 s on 4 vCPUs (AMD EPYC).", "r²SCAN single point, 8 runs (10 atoms): from 7 s (196 k-points, light settings) to 30 s (196 k-points, spin-polarised, light settings) on 4 vCPUs (AMD EPYC), summing to 2.3 min.", "r²SCAN single point, 4 runs (20 atoms, spin-polarised, light settings): from 16 s (98 k-points) to 43 s (108 k-points) on 16 vCPUs (AMD EPYC), summing to 1.9 min.", "r²SCAN relaxation (10 atoms, 196 k-points, 6 steps): 1.8 min on 4 vCPUs (Intel Xeon).", "r²SCAN single point with band energies (10 atoms, 256 k-points, bands at 121 k-points): 15 s on 16 vCPUs (AMD EPYC).", "Together these used 51 vCPU-minutes."]}}